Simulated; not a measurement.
{"reaction": "InMe2(OiPr) + NH3 → InMe(NH2)(OiPr) + CH4", "what": "Exchange of Me in isopropoxodimethylindium with NH3, in the gas", "ligands": {"Me": "methyl", "OiPr": "isopropoxo", "NH2": "amido"}, "about": "Each species is calculated as one uncharged molecule in vacuum, in its lowest form found, whatever its form in a real solid, liquid or vapour. Molecules are chosen to fill series, and some have never been made.", "series": ["Exchange of Me in MMe2(OiPr) with NH3, in the gas", "Exchange of Me in InMe2Z with NH3, in the gas", "Exchange of Me in InMe2(OiPr) with a co-reactant, in the gas"], "method": {"program": "The DFT code, in Gaussian basis sets, with all electrons and scalar relativity (X2C).", "structures": "Shapes, conformers and spins were searched with the learned potential OrbMol-v2. The lowest few of each spin were then relaxed in PBE0-D3(BJ), which also gave the harmonic vibrations. That used x2c-TZVPPall on C and H, and the energies' basis on other atoms.", "energies": "Single points on those structures, each with a search for lower electronic states, in x2c-TZVPPall (quadruple zeta from K on) with added diffuse functions, and with no counterpoise correction. Open shells are unrestricted, and so is a singlet where that lowers it. Each species has the spin that is lowest in ωB97M-V, which is the main method. ωB97M(2) is a double hybrid.", "CCSD(T)": "On restricted Hartree–Fock orbitals, in x2c-TZVPPall, plus MP2's change on going to x2c-QZVPPall with added diffuse functions. Hf to Hg instead have cc-pwCVTZ-PP and cc-pwCVQZ-PP, with core potentials. The valence is correlated, with any shells just under it, and the rest is frozen. It isn't extrapolated to a complete basis.", "thermal_terms": "An ideal gas at 1 bar, of rigid rotors with PBE0-D3(BJ)'s unscaled harmonic vibrations. The entropy of modes under about 100 cm⁻¹ is damped by Grimme's formula. Only one conformer counts, so entropies and free energies of floppy molecules are rough. All the methods share these terms, and the spin–orbit shift.", "charges_and_bond_orders": "Intrinsic charges and spin populations come from the DFT code's own form of intrinsic atomic orbitals, and bond orders are Wiberg–Mayer indices in similar orbitals.", "spin_orbit_coupling": "Its shift is that of self-consistent two-component PBE0, in a triple-zeta basis with spin–orbit core potentials on heavy atoms. A light degenerate radical has its first-order lowering instead, and a free F, Cl or Br atom has its hydride's shift plus that lowering (an atom's from the DFT code's built-in PBE atom)."}, "check_against_measurements": "This reaction counts as unchecked, as the check had too few cases like it. On 30 measured exchange enthalpies (nearly all the mean, per ligand, of replacing all of a centre's halides, methyls or hydrides with HF or water), ωB97M-V is off by a mean of 5 kJ/mol (11%), and passes the marks that were set beforehand.", "check_of_the_search": "Of 139 random reactions that were searched again, with 2.5 times the effort and other random starts, 0 of 263 species and 2 of 32 saddles came out over 4 kJ/mol lower. The largest fall in a barrier was 41 kJ/mol (13%). The reaction enthalpies moved by a mean of 0.1 kJ/mol (0.04%). That leaves out 1 whose repeat hadn't ended.", "products_less_reactants": {"enthalpy_at_298_K_kJ_per_mol": {"ωB97M-V": -30.1, "PBE0-D3(BJ)": -27.7, "r²SCAN-D4": -33.0, "ωB97M(2)": -32.7, "CCSD(T)": -31.7}, "agreement": "The 5 values agree on its sign. They span 5 kJ/mol, or 18% of ωB97M-V's.", "its_parts_kJ_per_mol": {"ωB97M-V electronic energy": -29.4, "spin–orbit shift": 0.1, "PBE0-D3(BJ) zero-point energy": 0.1, "heating to 298 K": -0.9}, "PBE0-D3(BJ)_entropy_at_298_K_J_per_mol_K": -15, "ωB97M-V_Gibbs_energy_at_1_bar_kJ_per_mol": {"298 K": -26, "500 K": -24, "700 K": -22}, "D3(BJ)_dispersion's_part_of_PBE0's_value_kJ_per_mol": 0.7}, "barrier": {"path": "One step, in the reactant's spin, in which one molecule of the co-reactant binds to the centre, and passes a hydrogen to the leaving ligand's donor atom. No other mechanism was searched, and one may be faster. Any complex of the two reactants isn't calculated here. Where a Lewis acid meets a base such as NH3 or H2O, the barrier from their complex can be higher by 100 kJ/mol or more.", "search": "It's the lowest found in 32 tries with the learned potential OrbMol-v2, refined in PBE0-D3(BJ). Only the potential's own saddle, which lies close by, was followed downhill to both sides.", "check_against_measurements": "This kind of step is unchecked, as the check had no such case. A check on 9 measured activation energies (of β-hydride elimination from alkyls of B, Al and Ga, and of the decay of SiH4, Si2H6 and GeH4) missed its marks, as only 5 gave a saddle in PBE0. With ωB97M-V added for such saddles, 9 of the same cases give one, and ωB97M-V is off by a mean of 10 kJ/mol (6.3%), and most on Si2H6, whose saddle lies under its products. Its changes between like molecules are 83% off, and too few are clear for a verdict.", "from_the_separate_reactants_to_the_saddle_without_tunnelling": {"enthalpy_at_298_K_kJ_per_mol": {"ωB97M-V": 86.5, "PBE0-D3(BJ)": 76.0, "r²SCAN-D4": 67.6, "ωB97M(2)": 89.2, "CCSD(T)": 89.9}, "agreement": "The 5 values agree on its sign. They span 22 kJ/mol, or 26% of ωB97M-V's.", "its_parts_kJ_per_mol": {"ωB97M-V electronic energy": 96.9, "spin–orbit shift": 0.3, "PBE0-D3(BJ) zero-point energy": -6.1, "heating to 298 K": -4.5}, "PBE0-D3(BJ)_entropy_at_298_K_J_per_mol_K": -160, "ωB97M-V_Gibbs_energy_at_1_bar_kJ_per_mol": {"298 K": 134, "500 K": 167, "700 K": 199}, "D3(BJ)_dispersion's_part_of_PBE0's_value_kJ_per_mol": -11.1}, "saddle_in_PBE0-D3(BJ)": {"imaginary_wavenumber_cm⁻¹": 1535, "breaking": [{"bond": "N–H", "length_Å": 1.331, "order": 0.41}, {"bond": "In–C", "length_Å": 2.462, "order": 0.3}], "forming": [{"bond": "C–H", "length_Å": 1.42, "order": 0.41}, {"bond": "In–N", "length_Å": 2.169, "order": 0.55}], "moving_hydrogen's_intrinsic_charge_e": 0.28, "centre's_intrinsic_charge_e": 1.16, "atoms_Å": "In 0.000 0.000 0.000; C -1.883 0.834 -0.579; H -2.036 1.787 -0.074; H -1.898 1.001 -1.655; H -2.691 0.154 -0.313; C 0.173 -2.372 -0.636; H 0.300 -1.918 -1.630; H -0.752 -2.950 -0.676; H 1.021 -3.057 -0.546; C 1.550 2.931 -1.107; C 2.214 1.575 -1.282; C 1.920 0.990 -2.654; O 1.864 0.689 -0.257; H 0.463 2.842 -1.215; H 1.764 3.331 -0.115; H 1.899 3.650 -1.854; H 3.302 1.721 -1.207; H 0.838 0.870 -2.794; H 2.389 0.010 -2.757; H 2.282 1.635 -3.457; N 0.289 -1.169 1.804; H 0.259 -1.927 0.709; H 1.187 -1.067 2.260; H -0.428 -1.270 2.509"}}, "rates": {"method": "Transition-state theory for this one path, with no tunnelling or recrossing, for a free precursor molecule in 100 Pa of the co-reactant. It's capped where the step or its reverse would outrun the collisions of hard spheres 5 Å across. Where the two bind by over about 90 kJ/mol, most of the precursor can be held as their complex, and reacts more slowly than this. It's the forward rate alone, in the high-pressure limit, so a small molecule at a reactor's pressure can be far slower, and a surface far faster. The rates aren't checked against measurements, and an error of 10 kJ/mol changes one 8-fold at 300 °C. The methods share their entropies, whose error can be tenfold too, and isn't in the spread.", "200 °C": {"log10_of_the_rate_per_s": {"ωB97M-V": -8.0, "PBE0-D3(BJ)": -6.8, "r²SCAN-D4": -5.9, "ωB97M(2)": -8.3, "CCSD(T)": -8.3}, "spread_across_methods_in_powers_of_ten": 2.5, "in_ωB97M-V": {"set_by": "the saddle", "ΔH_kJ_per_mol": 88, "log10_of_the_prefactor_of_exp(−ΔH/RT)_per_s": 1.7}}, "300 °C": {"log10_of_the_rate_per_s": {"ωB97M-V": -6.2, "PBE0-D3(BJ)": -5.3, "r²SCAN-D4": -4.5, "ωB97M(2)": -6.5, "CCSD(T)": -6.5}, "spread_across_methods_in_powers_of_ten": 2.0, "in_ωB97M-V": {"set_by": "the saddle", "ΔH_kJ_per_mol": 89, "log10_of_the_prefactor_of_exp(−ΔH/RT)_per_s": 1.8}}, "400 °C": {"log10_of_the_rate_per_s": {"ωB97M-V": -5.0, "PBE0-D3(BJ)": -4.2, "r²SCAN-D4": -3.5, "ωB97M(2)": -5.2, "CCSD(T)": -5.2}, "spread_across_methods_in_powers_of_ten": 1.7, "in_ωB97M-V": {"set_by": "the saddle", "ΔH_kJ_per_mol": 90, "log10_of_the_prefactor_of_exp(−ΔH/RT)_per_s": 2.0}}}, "species": [{"species": "InMe2(OiPr)", "name": "isopropoxodimethylindium", "formula": "C5H13InO", "spin": "singlet", "starts_relaxed": {"by the learned potential": 32, "by DFT, until clearly higher": 2}, "in_PBE0-D3(BJ)": {"bonds_to_the_centre": [{"ligand": "Me", "count": 2, "distances_Å": {"In–C": 2.145}, "bond_order": 0.85, "relaxed_force_constant_N_per_m": 192, "ligand's_intrinsic_charge_e": -0.3}, {"ligand": "OiPr", "count": 1, "distances_Å": {"In–O": 2.009}, "bond_order": 0.75, "relaxed_force_constant_N_per_m": 260, "ligand's_intrinsic_charge_e": -0.51}], "angles_degrees": {"C–In–C": [139], "C–In–O": [108, 113]}, "centre's_charge_e": {"intrinsic": 1.1, "Bader": 1.39}, "dipole_moment_D": 2.29, "highest_filled_level_eV": -6.96, "orbital_gap_eV": 6.15, "zero_point_energy_kJ_per_mol": 441.5, "entropy_at_298_K_J_per_mol_K": 463, "strongest_harmonic_infrared_bands_[cm⁻¹,km/mol]": [[744, 83], [1012, 87], [1167, 103], [1191, 66], [2926, 60]], "atoms_Å": "In 0.000 0.000 0.000; C -1.378 1.549 0.552; H -1.833 1.351 1.521; H -0.859 2.506 0.583; H -2.169 1.611 -0.197; C 0.320 -2.076 0.388; H 1.169 -2.411 -0.205; H -0.562 -2.659 0.123; H 0.532 -2.240 1.445; C 0.541 2.106 -2.914; C 1.507 1.947 -1.750; C 2.935 2.238 -2.174; O 1.452 0.646 -1.230; H 0.782 1.382 -3.695; H -0.488 1.929 -2.589; H 0.590 3.111 -3.341; H 1.228 2.687 -0.980; H 3.240 1.535 -2.952; H 3.612 2.119 -1.327; H 3.036 3.254 -2.562"}}, {"species": "NH3", "name": "ammonia", "formula": "H3N", "smiles": "N", "spin": "singlet"}, {"species": "InMe(NH2)(OiPr)", "name": "amido(isopropoxo)(methyl)indium", "formula": "C4H12InNO", "spin": "singlet", "starts_relaxed": {"by the learned potential": 32, "by DFT, until clearly higher": 3}, "in_PBE0-D3(BJ)": {"bonds_to_the_centre": [{"ligand": "Me", "count": 1, "distances_Å": {"In–C": 2.128}, "bond_order": 0.89, "relaxed_force_constant_N_per_m": 205, "ligand's_intrinsic_charge_e": -0.27}, {"ligand": "NH2", "count": 1, "distances_Å": {"In–N": 2.023}, "bond_order": 0.93, "relaxed_force_constant_N_per_m": 234, "ligand's_intrinsic_charge_e": -0.38}, {"ligand": "OiPr", "count": 1, "distances_Å": {"In–O": 1.997}, "bond_order": 0.74, "relaxed_force_constant_N_per_m": 273, "ligand's_intrinsic_charge_e": -0.5}], "angles_degrees": {"C–In–N": [132], "C–In–O": [117], "N–In–O": [111]}, "centre's_charge_e": {"intrinsic": 1.15, "Bader": 1.53}, "dipole_moment_D": 2.11, "highest_filled_level_eV": -6.93, "orbital_gap_eV": 6.01, "zero_point_energy_kJ_per_mol": 414.7, "entropy_at_298_K_J_per_mol_K": 455, "strongest_harmonic_infrared_bands_[cm⁻¹,km/mol]": [[351, 112], [598, 70], [760, 78], [1012, 89], [1166, 116]], "atoms_Å": "In 0.000 0.000 0.000; C 1.264 -0.500 1.637; H 1.907 -1.338 1.367; H 1.892 0.349 1.905; H 0.648 -0.779 2.490; N 0.421 0.580 -1.892; H -0.318 0.995 -2.440; H 1.285 1.063 -2.081; C -2.834 -1.182 -1.790; C -2.901 -0.055 -0.771; C -4.279 0.043 -0.145; O -1.965 -0.245 0.260; H -3.033 -2.136 -1.296; H -3.569 -1.044 -2.587; H -1.844 -1.233 -2.251; H -2.704 0.894 -1.301; H -4.514 -0.887 0.378; H -4.308 0.857 0.581; H -5.047 0.221 -0.902"}}, {"species": "CH4", "name": "methane", "formula": "CH4", "smiles": "C", "spin": "singlet"}], "run_times": ["search over shapes, conformers and spins, with the learned potential OrbMol-v2, 4 runs (4 to 20 atoms): 11 to 149 s each on 4 vCPUs (AMD EPYC).", "PBE0-D3(BJ) relaxations and vibrations, in the DFT code, 2 runs (19 to 20 atoms): 286 to 345 s each on 8 vCPUs (AMD EPYC).", "single points in four functionals, with PBE0's charges and bond orders, in the DFT code, 3 runs (19 to 24 atoms): 104 to 143 s each on 8 vCPUs (AMD EPYC).", "PBE0-D3(BJ) relaxations and vibrations, in the DFT code, 2 runs (4 to 5 atoms): 7 s each on 4 vCPUs (AMD EPYC).", "single points in four functionals, with PBE0's charges and bond orders, in the DFT code, 2 runs (4 to 5 atoms): 14 to 15 s each on 4 vCPUs (AMD EPYC).", "PBE0 single points without and with spin–orbit coupling, in the DFT code, 3 runs (19 to 24 atoms): 12 to 17 s each on 8 vCPUs (AMD EPYC).", "CCSD(T) in a triple-zeta basis, and MP2 in a quadruple-zeta one, in the DFT code, 2 runs (19 to 20 atoms): 374 to 417 s each on 16 vCPUs (AMD EPYC).", "PBE0 single points without and with spin–orbit coupling, in the DFT code, 2 runs (4 to 5 atoms): 3 s each on 4 vCPUs (AMD EPYC).", "CCSD(T) in a triple-zeta basis, and MP2 in a quadruple-zeta one, in the DFT code, 2 runs (4 to 5 atoms): 3 to 5 s each on 4 vCPUs (AMD EPYC).", "search for the saddle point, with the learned potential OrbMol-v2 (24 atoms): 885 s on 4 vCPUs (AMD EPYC).", "PBE0-D3(BJ) saddle search and vibrations, in the DFT code (24 atoms): 205 s on 8 vCPUs (AMD EPYC).", "CCSD(T) in a triple-zeta basis, and MP2 in a quadruple-zeta one, in the DFT code (24 atoms): 418 s on 32 vCPUs (AMD EPYC)."]}